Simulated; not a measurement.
{"conductor": "MoP (WC type)", "space_group": "P-6m2 (187)", "shape": "a free-standing (0001) film with both faces ending in P", "atoms_in_the_bare_cut's_repeat": "Mo9P10", "nominal_thickness_nm_at_r²SCAN's_lattice": 3.02, "series": ["The (0001) films of MoP (WC type) with both faces ending in P", "Conductors' bare films of about 3 nm in thickness"], "about": "The ballistic conductance counts the channels that are open along the current, with the atoms at rest. It's the most that this perfect periodic structure could pass, with ideal contacts, and isn't a resistivity: a real line conducts far less once it's longer than a mean free path, and roughness can scatter its surface's states most.", "method": "Plane-wave PAW DFT in VASP, in r²SCAN, PBEsol, RPBE and PBEsol+SOC, at 450 eV, with the datasets P and Mo_pv, about 15 Å of vacuum and no dipole correction. The structure is r²SCAN's, and in PBEsol and RPBE it's scaled evenly to that method's own bulk volume, without being relaxed again. PBEsol+SOC adds spin–orbit coupling to PBEsol's converged potential, without further self-consistency. The self-consistent run, which gives the work function, has a Gaussian smearing of 0.06 eV, and k-points that span 60 Å or more. In its fixed potential we took the bands and their slopes at 554 k-points in r²SCAN, on a mesh that is 2 times as fine near the Fermi level. Our own script then continued each level linearly across its cell of that mesh, found the chemical potential at 300 K, and averaged the number of open channels over the electrons' energies. The bulk's values are calculated likewise, along the same direction. The nominal thickness is that of a layer that holds the conductor's atoms at the bulk's mean volume for an atom. The excess energy is at 0 K, over as much of the bulk crystal as its atoms make, with the rest as black P. That is a lower bound, as the conductor may form a richer compound before it can stand beside that element. That element is as each method relaxes it, and with no dispersion its layers can drift far apart, in RPBE above all. 1 fΩ m² is 10⁻¹⁵ Ω m², and one quantum is 77.5 µS.", "structure_found_by": "It's a flat cut through the crystal. It keeps r²SCAN's bulk lattice along its plane, in the shortest repeat. PBEsol relaxed all its atoms, both as cut and from a shaken start with no symmetry. The shaken one ended no lower, to within 7 meV, so r²SCAN then relaxed the other. Longer repeats and other packings weren't searched, so it needn't be the lowest form, and a real film might reconstruct or break up. r²SCAN's relaxation has 0.1 eV of smearing, and k-points that span 40 Å or more. With those it also tried a start with parallel moments and one with mixed signs. No moment of 0.1 μB stayed that lowers the cell by 3 meV, so the final runs start with no spin.", "tests": "Our sums gave free electrons' exact conductance within 1% in one, two and three dimensions, but they can miscount at a node or a small gap, usually upwards, unless the mesh there is very fine. Several metals' bulk conductances are within about 1% of those that a second code, our DFT code, gave by another method, and CoSi's and CuAl2's within 3%. A finer mesh moved most tested bulks' by at most about 1%. In seven films, of Cu, Ru, Mo, NiAl, MoP, CoSi and NbAs, a cutoff of 600 eV, 5 Å more vacuum, denser k-points or a finer mesh for the bands moved r²SCAN's conductance by at most 1.1%, its excess energy by 0.4% and its work function by 0.03 eV (0.7%). ", "lab_check": "The conductance hasn't been checked against measurements. The work functions missed our check, on 24 clean faces of ten elements, in films of 1.5 nm or more, against Derry, Kern and Worth's recommended values (as arXiv:1902.07811 quotes them). On average r²SCAN's were 0.28 eV (5.9%) off, PBEsol's 0.20 eV (4.2%) and RPBE's 0.41 eV (8.7%), mostly too low, where our mark was 5%. Their changes between faces were 38 to 43% off, against a mark of 35%, though about 89% had the right sign.", "results": {"r²SCAN": {"ballistic_conductance_along": {"[11-20]": {"in_quanta_of_2e2_over_h_per_nm_of_width": 20.6, "per_area_of_the_cross_section_per_fOhm_m2": 0.527, "the_bulk's_per_fOhm_m2": 0.6, "over_the_bulk's": 0.879, "quanta_with_the_chemical_potential_shifted_by_eV": {"-0.2": 20.2, "-0.1": 19.9, "+0.1": 22.4, "+0.2": 23.0}, "conductivity_over_the_bulk's_if_all_states_had_one_lifetime": 0.667}, "[1-100]": {"in_quanta_of_2e2_over_h_per_nm_of_width": 20.5, "per_area_of_the_cross_section_per_fOhm_m2": 0.525, "the_bulk's_per_fOhm_m2": 0.593, "over_the_bulk's": 0.884, "quanta_with_the_chemical_potential_shifted_by_eV": {"-0.2": 20.0, "-0.1": 19.8, "+0.1": 22.2, "+0.2": 22.7}, "conductivity_over_the_bulk's_if_all_states_had_one_lifetime": 0.667}}, "density_of_states_at_the_chemical_potential_per_eV_and_atom_of_the_conductor": 0.423, "the_bulk's_density_of_states": 0.369, "work_function_eV": 5.63, "excess_energy_eV_per_atom": 0.081, "excess_energy_per_nominal_surface_J_m2": 1.36}, "PBEsol": {"lengths_scaled_by": 0.993, "ballistic_conductance_along": {"[11-20]": {"in_quanta_of_2e2_over_h_per_nm_of_width": 22.1, "per_area_of_the_cross_section_per_fOhm_m2": 0.57, "the_bulk's_per_fOhm_m2": 0.628, "over_the_bulk's": 0.909, "quanta_with_the_chemical_potential_shifted_by_eV": {"-0.2": 20.5, "-0.1": 21.0, "+0.1": 23.5, "+0.2": 22.8}, "conductivity_over_the_bulk's_if_all_states_had_one_lifetime": 0.674}, "[1-100]": {"in_quanta_of_2e2_over_h_per_nm_of_width": 21.9, "per_area_of_the_cross_section_per_fOhm_m2": 0.566, "the_bulk's_per_fOhm_m2": 0.62, "over_the_bulk's": 0.912, "quanta_with_the_chemical_potential_shifted_by_eV": {"-0.2": 20.3, "-0.1": 20.8, "+0.1": 23.2, "+0.2": 22.5}, "conductivity_over_the_bulk's_if_all_states_had_one_lifetime": 0.674}}, "density_of_states_at_the_chemical_potential_per_eV_and_atom_of_the_conductor": 0.466, "the_bulk's_density_of_states": 0.384, "work_function_eV": 5.49, "excess_energy_eV_per_atom": 0.083, "excess_energy_per_nominal_surface_J_m2": 1.42}, "RPBE": {"lengths_scaled_by": 1.0061, "ballistic_conductance_along": {"[11-20]": {"in_quanta_of_2e2_over_h_per_nm_of_width": 21.5, "per_area_of_the_cross_section_per_fOhm_m2": 0.548, "the_bulk's_per_fOhm_m2": 0.604, "over_the_bulk's": 0.907, "quanta_with_the_chemical_potential_shifted_by_eV": {"-0.2": 20.3, "-0.1": 20.4, "+0.1": 23.1, "+0.2": 22.1}, "conductivity_over_the_bulk's_if_all_states_had_one_lifetime": 0.679}, "[1-100]": {"in_quanta_of_2e2_over_h_per_nm_of_width": 21.3, "per_area_of_the_cross_section_per_fOhm_m2": 0.544, "the_bulk's_per_fOhm_m2": 0.597, "over_the_bulk's": 0.911, "quanta_with_the_chemical_potential_shifted_by_eV": {"-0.2": 20.1, "-0.1": 20.2, "+0.1": 22.8, "+0.2": 21.8}, "conductivity_over_the_bulk's_if_all_states_had_one_lifetime": 0.679}}, "density_of_states_at_the_chemical_potential_per_eV_and_atom_of_the_conductor": 0.491, "the_bulk's_density_of_states": 0.408, "work_function_eV": 5.4, "excess_energy_eV_per_atom": 0.065, "excess_energy_per_nominal_surface_J_m2": 1.08}, "PBEsol+SOC": {"lengths_scaled_by": 0.993, "ballistic_conductance_along": {"[11-20]": {"in_quanta_of_2e2_over_h_per_nm_of_width": 21.9, "per_area_of_the_cross_section_per_fOhm_m2": 0.566, "the_bulk's_per_fOhm_m2": 0.627, "over_the_bulk's": 0.902, "quanta_with_the_chemical_potential_shifted_by_eV": {"-0.2": 20.4, "-0.1": 20.7, "+0.1": 23.2, "+0.2": 22.6}, "conductivity_over_the_bulk's_if_all_states_had_one_lifetime": 0.664}, "[1-100]": {"in_quanta_of_2e2_over_h_per_nm_of_width": 21.7, "per_area_of_the_cross_section_per_fOhm_m2": 0.56, "the_bulk's_per_fOhm_m2": 0.619, "over_the_bulk's": 0.905, "quanta_with_the_chemical_potential_shifted_by_eV": {"-0.2": 20.1, "-0.1": 20.4, "+0.1": 22.9, "+0.2": 22.3}, "conductivity_over_the_bulk's_if_all_states_had_one_lifetime": 0.664}}, "density_of_states_at_the_chemical_potential_per_eV_and_atom_of_the_conductor": 0.466, "the_bulk's_density_of_states": 0.385}}, "agreement_on_the_conductance_per_area": {"[11-20]": {"range_across_methods_as_percent_of_their_mean": 8, "it_is": "below the bulk's in every method"}, "[1-100]": {"range_across_methods_as_percent_of_their_mean": 7, "it_is": "below the bulk's in every method"}}, "inside_the_film": {"about": "In r²SCAN. The shares of the conductance along [11-20] weigh each state by its projections on the atoms' spheres, which favour d orbitals.", "layers": 19, "spacings_of_the_top_layers_in_the_bulk_and_here_A": [[1.59, 1.555], [1.59, 1.629], [1.59, 1.575]], "percent_of_the_conductance_by_layer_from_the_top": [["P", 3.5], ["Mo", 10.5], ["P", 0.9], ["Mo", 8.1], ["P", 0.5], ["Mo", 10.4], ["P", 0.4], ["Mo", 10.0], ["P", 0.5], ["Mo", 10.2], ["P", 0.5], ["Mo", 10.0], ["P", 0.4], ["Mo", 10.4], ["P", 0.5], ["Mo", 8.1], ["P", 0.9], ["Mo", 10.5], ["P", 3.5]], "surface_states": {"about": "States with over three quarters of their weight within 5 Å of the outermost atoms. We haven't tested which of them are topological.", "percent_of_the_conductance": 23, "percent_of_the_atoms_that_lie_there": 42}}, "structure_in_r²SCAN": {"repeat_A": [[3.2359, 0.0, 0.0], [1.618, 2.8024, 0.0]], "currents'_directions": {"[11-20]": [1.0, 0.0, 0.0], "[1-100]": [0.0, -1.0, 0.0]}, "atoms_A": [["P", 1.618, 0.934, 7.507], ["Mo", 4.854, 2.802, 9.062], ["P", 1.618, 0.934, 10.691], ["Mo", 4.854, 2.802, 12.266], ["P", 1.618, 0.934, 13.844], ["Mo", 4.854, 2.802, 15.441], ["P", 1.618, 0.934, 17.02], ["Mo", 4.854, 2.802, 18.62], ["P", 1.618, 0.934, 20.207], ["Mo", 4.854, 2.802, 21.8], ["P", 1.618, 0.934, 23.393], ["Mo", 4.854, 2.802, 24.98], ["P", 1.618, 0.934, 26.58], ["Mo", 4.854, 2.802, 28.159], ["P", 1.618, 0.934, 29.756], ["Mo", 4.854, 2.802, 31.334], ["P", 1.618, 0.934, 32.909], ["Mo", 4.854, 2.802, 34.538], ["P", 1.618, 0.934, 36.093]]}, "run_times": ["r²SCAN relaxation of a bulk crystal, in VASP, 3 runs (2 to 4 atoms): 23 to 117 s each on 16 vCPUs (AMD EPYC, Intel Xeon).", "r²SCAN bands of a bulk crystal, in VASP (2 atoms): 307 s on 16 vCPUs (AMD EPYC).", "PBEsol relaxation of a bulk crystal, in VASP, 4 runs (2 to 4 atoms): 12 to 223 s each on 16 vCPUs (AMD EPYC).", "PBEsol bands of a bulk crystal, in VASP (2 atoms): 85 s on 16 vCPUs (Intel Xeon).", "RPBE relaxation of a bulk crystal, in VASP, 3 runs (2 to 4 atoms): 9 to 431 s each on 16 vCPUs (AMD EPYC).", "RPBE bands of a bulk crystal, in VASP (2 atoms): 112 s on 16 vCPUs (AMD EPYC).", "PBEsol bands with spin–orbit coupling of a bulk crystal, in VASP (2 atoms): 344 s on 16 vCPUs (AMD EPYC).", "PBEsol relaxation of a film, in VASP, 2 runs (19 atoms): 640 to 2,395 s each on 16 vCPUs (AMD EPYC).", "r²SCAN relaxation of a film, in VASP (19 atoms): 2,839 s on 16 vCPUs (AMD EPYC).", "r²SCAN single point of a film, in VASP, 2 runs (19 atoms): 1,370 to 2,454 s each on 16 vCPUs (AMD EPYC).", "r²SCAN bands of a film, in VASP (19 atoms): 7,751 s on 16 vCPUs (AMD EPYC).", "r²SCAN single point of a bulk crystal, in VASP, 2 runs (2 to 4 atoms): 59 to 174 s each on 16 vCPUs (AMD EPYC, Intel Xeon).", "r²SCAN relaxation of a bulk crystal, in VASP, which ended unfinished (4 atoms): 473 s on 16 vCPUs (Intel Xeon).", "PBEsol bands of a film, in VASP (19 atoms): 4,282 s on 16 vCPUs (AMD EPYC).", "PBEsol single point of a bulk crystal, in VASP, 2 runs (2 to 4 atoms): 16 to 140 s each on 16 vCPUs (AMD EPYC, Intel Xeon).", "RPBE bands of a film, in VASP (19 atoms): 5,028 s on 16 vCPUs (AMD EPYC).", "RPBE single point of a bulk crystal, in VASP, 2 runs (2 to 4 atoms): 16 to 92 s each on 16 vCPUs (AMD EPYC).", "RPBE relaxation of a bulk crystal, in VASP, which ended unfinished, 6 runs (4 atoms): 232 to 405 s each on 16 vCPUs (AMD EPYC, Intel Xeon).", "PBEsol bands with spin–orbit coupling of a film, in VASP (19 atoms): 15,956 s on 16 vCPUs (AMD EPYC)."]}